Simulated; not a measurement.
{"formula": "Ru2VGe", "space_group": "Fm-3m", "property": "relaxed structure and ground state", "method": {"name": "BLYP", "program": "dft", "in_general": "The crystal is relaxed with density functional theory in a plane-wave PAW code, using BLYP, a GGA functional, with spin. DFT starts from a learned potential's guess (PET-MAD or PET-OMat) where that lies near the starting structure, and from the starting structure too where the guess goes far. A few collinear magnetic orders are tried wherever a moment survives, and the relaxation keeps the starting symmetry unless such an order lowers it. All this is at 0 K, for perfectly ordered crystals, without zero-point energy, spin–orbit coupling, a Hubbard U or long-range dispersion forces."}, "structure": {"cell": {"a": 6.118}, "sites": [["Ru", "8c", 0.25, 0.25, 0.25], ["V", "4a", 0, 0, 0], ["Ge", "4b", 0.5, 0.5, 0.5]], "relaxed_in": "BLYP", "starting_structure": "a calculated one from the Materials Project", "before_relaxation": {"space_group": "Fm-3m", "cell": {"a": 5.99}, "sites": [["Ru", "8c", 0.25, 0.25, 0.25], ["V", "4a", 0, 0, 0], ["Ge", "4b", 0.5, 0.5, 0.5]]}}, "values": {"volume_Å3_per_atom": 14.31, "density_g_per_cm3": 9.45, "formation_energy_eV_per_atom": -0.225, "band_gap_eV": 0.0, "magnetic_order": "ferromagnetic", "net_spin_moment_μB_per_formula_unit": 1.0, "largest_atomic_spin_moment_μB": 1.0}, "notes_on_the_results": {"notes": ["Relaxed Ru₂VGe: space group Fm-3m, 4 atoms in the primitive cell, 14.31 Å³ per atom, 9.45 g/cm³", "Neighbours: Ru has 4 V at 2.65 Å, 4 Ge at 2.65 Å and 6 Ru at 3.06 Å. V has 8 Ru at 2.65 Å and 6 Ge at 3.06 Å. Ge has 8 Ru at 2.65 Å and 6 V at 3.06 Å.", "Formation energy: −0.225 eV per atom, from hcp Ru (space group P6_3/mmc), bcc V (space group Im-3m) and Ge (space group Fd-3m).", "Magnetism: ferromagnetic, with a net moment of 1.00 μB per formula unit (μ₀M = 0.204 T). The moments within atomic spheres, whose radii are about 0.4 of each atom's shortest bond and so grow with it, are Ru −0.06, V 1.00 μB.", "This is the lowest state found from six collinear starts. On the structure relaxed from parallel spins, rougher runs with fewer k-points give the states these energies in meV per V, by the share of V–V pairs that are opposed: parallel, 0; 2/3 at 4.33 Å and none at 6.12 Å, +6.8; 1/3 at 4.33 Å and 1/3 at 6.12 Å, +13.6; 2/3 at 4.33 Å and 1/3 at 6.12 Å, +25. With each relaxed and with the full k-points, the best other state lies 6.8 meV per V higher. The list leaves out further states, from +35 up.", "Band gap (BLYP): none, so it is a metal. The density of states at the Fermi level, averaged over about 0.1 eV, is 0.76 per eV per atom. Its spin polarisation is 99%, in favour of the majority spin. It isn't a half-metal: the minority spin has a gap of 0.11 eV, but the Fermi level lies 0.06 eV below it."]}, "run_times": {"this_calculation": ["The learned potential PET-OMat, first guess at the structure, which DFT may not use (4 atoms): 8 s on 4 vCPUs (Intel Xeon).", "BLYP single point, 7 runs: from 3 s (4 atoms, 6×6×6 k-mesh, spin-polarised) to 11 s (16 atoms, 128 k-points, spin-polarised, light settings) on 4 vCPUs (AMD EPYC), summing to 44 s.", "BLYP single point (8 atoms, 2,048 k-points, spin-polarised): 38 s on 16 vCPUs (Intel Xeon).", "BLYP relaxation, 3 runs (4 atoms, spin-polarised): from 6 s (9×9×9 k-mesh, 5 steps) to 12 s (16×16×16 k-mesh, 4 steps) on 4 vCPUs (AMD EPYC), summing to 29 s.", "BLYP relaxation (8 atoms, 2,048 k-points, spin-polarised, 4 steps): 17 s on 16 vCPUs (AMD EPYC).", "BLYP single point with band energies, 3 runs (4 atoms, 16×16×16 k-mesh, spin-polarised): from 6 s (bands at 12 k-points) to 8 s (bands at 132 k-points) on 4 vCPUs (AMD EPYC), summing to 21 s.", "Together these used 21 vCPU-minutes."]}}